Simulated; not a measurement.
{"formula": "Ca3Mg2In3", "space_group": "Immm", "property": "orbital make-up of the electronic states", "method": {"name": "r²SCAN, with Löwdin's projections of the states", "program": "our DFT code", "known_error": "In our tests on 61 crystals, our DFT code and VASP agreed within 0.05 eV on a centre and 1 point on a share nine times in ten, but another choice of orbitals often changes a share by 10 to 60% of itself, and typically moves a centre by 0.1 eV, or by 0.3 for an early metal's d and 0.7 for a metal's p."}, "notes": ["Our DFT code projects the states on free atoms' orbitals, made orthogonal by Löwdin's method, and our own script averages over energy, so counts and shares are approximate.", "A shell's centre is the mean energy of the middle 80% of its filled states, over all its element's atoms, and its marks are the means around their 10% and 90% points. Its count includes its share of the bonds, so a formally empty shell has one too.", "Energies are from the Fermi level, and states are counted down to −17 eV. A shell may have gaps between its marks, so its centre is a mean and needn't be a level. Weight in a distant band can pull a mark far out, and the centre too.", "Densities of states are of both spins, and are converged to about 5%, except beside narrow peaks and in dips. Those at the Fermi level are averaged over about 0.1 eV, so beside a steep edge they take in its tail.", "The rest of the states lies in shells that aren't named, such as most elements' outer s, or in no orbital, as between the atoms. Most metals' empty p shells aren't projected on, so their neighbours' counts and shares take in part of that weight.", "The empty d shell of Ca is projected on for the shares, and not for the counts.", "The d shell of Ca is wide enough to take in part of the neighbours' states, so its weight at the Fermi level can be too high.", "These states are calculated without spin–orbit coupling, which would split In 5p."], "values": {"filled_shells": {"In 5s": {"electrons_per_atom": 1.6, "centre_eV": -5.31, "lower_mark_eV": -6.9, "upper_mark_eV": -2.1}, "In 5p": {"electrons_per_atom": 3.2, "centre_eV": -1.72, "lower_mark_eV": -4.2, "upper_mark_eV": -0.4}}, "states_at_the_fermi_level_per_eV_per_atom": 0.35, "mean_states_per_eV_per_atom_in_ranges_from_the_fermi_level": {"−1.5 to 0 eV": 0.54, "−0.3 to 0 eV": 0.4, "0 to 0.3 eV": 0.33, "0 to 1.5 eV": 0.46}, "shares_at_the_fermi_level_percent": {"In 5p": 48, "Ca 3d": 36, "In 5s": 5, "the rest": 11}, "states_at_the_fermi_level_per_eV_per_atom_of_its_element": {"Ca 3d": 0.34, "In 5s": 0.045, "In 5p": 0.45}}, "structure": {"cell": {"a": 4.733, "b": 4.954, "c": 18.018}, "sites": [["Ca", "2a", 0, 0, 0], ["Ca", "4j", 0.5, 0, 0.3719], ["Mg", "4i", 0, 0, 0.2462], ["In", "2c", 0.5, 0.5, 0], ["In", "4j", 0.5, 0, 0.1432]], "relaxed_in": "r²SCAN", "starting_structure": "a calculated one from the Alexandria database"}, "ground_state": {"method": "r²SCAN", "program": "our DFT code", "energy_above_hull_meV_per_atom": 71, "magnetic_order": "none"}, "notes_on_the_results": {"notes": ["Within 1.5 eV of the Fermi level the density of states, per eV and atom and averaged over about 0.1 eV, is highest (0.71) at −1.10 eV. It stays above half of that from −2.28 to −0.03 eV, which reaches beyond those 1.5 eV. Within 1.5 eV of the Fermi level it is lowest (0.32) at +0.55 eV."]}, "run_times": {"this_property": ["Our DFT code, r²SCAN single point with density of states, 2 runs (8 atoms, 8×8×8 k-mesh, 14×14×14 k-mesh for the density of states): 35 to 47 s each on 16 vCPUs.", "Of these, the runs added for the analysis of the shells (methods run: r²SCAN) used 9.3 vCPU-minutes.", "Of these, the runs added for the analysis of the Fermi level (methods run: r²SCAN) used 13 vCPU-minutes.", "A calculation may also rest on runs that weren't added for it."]}}